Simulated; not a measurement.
{"formula": "La5InSi2", "space_group": "I4/mcm", "property": "plasma frequency and Fermi velocity", "method": {"name": "r²SCAN", "program": "The DFT code and BoltzTraP2 26.3.1", "known_error": "In our tests on 28 metals, its plasma frequencies missed the measured ones by 13% in the median and were mostly too high, most of all in the magnets Fe and FeSn, at 1.7 and 2.6 times the measured."}, "notes": ["BoltzTraP2 interpolated the bands from 301 irreducible k-points. The sums over the Fermi surface are at 300 K, without spin–orbit coupling. The plasma frequency is Drude's, unscreened. All electrons are taken to have one mean free path λ, which isn't calculated. Correlations that make electrons heavier are left out.", "These are the figures of the magnetic order that is given, and can change much with that order."], "caution": "The crystal's structure or ground state is in some doubt; see the notes after the results.", "structure": {"cell": {"a": 8.13, "c": 14.809}, "sites": [["La", "4c", 0, 0, 0], ["La", "16l", 0.1775, 0.6775, 0.1396], ["In", "4a", 0, 0, 0.25], ["Si", "8h", 0.3875, 0.8875, 0]], "relaxed_in": "r²SCAN", "starting_structure": "a calculated one from the Alexandria database"}, "values": {"plasma_frequency_eV": 1.63, "rms_fermi_velocity_1e5_m_per_s": 1.91, "resistivity_times_mean_free_path_1e-16_ohm_m2": 39.9, "lowest_plasma_frequency_eV": 1.52, "highest_plasma_frequency_eV": 1.68, "resistivity_times_mean_free_path_along_best_axis_1e-16_ohm_m2": 37.2, "resistivity_times_mean_free_path_along_worst_axis_1e-16_ohm_m2": 46.6, "spin_polarisation_of_current_percent": 11}, "ground_state": {"method": "r²SCAN", "program": "dft", "energy_above_hull_meV_per_atom": 0, "magnetic_order": "ferromagnetic", "kind_of_order_is_decided_in_this_method": false}, "notes_on_the_results": {"notes": ["The plasma frequency is 1.68 eV in the ab plane and 1.52 along c, with a root mean square of 1.63.", "The resistivity times λ is 37.2 × 10⁻¹⁶ Ω m² in the ab plane and 46.6 along c, with a harmonic mean of 39.9.", "The mean plasma frequency is 1.22 eV for the majority spin and 1.09 eV for the minority spin, which add in squares. In these sums the two spins have 0.65 and 0.21 states per eV and atom, with root-mean-square velocities of 1.63 and 2.59 × 10⁵ m/s. With one relaxation time, the current's spin polarisation is 11%, in favour of the majority spin.", "The remaining notes are on the crystal's structure and ground state.", "DFT often gives a metal weak moments that the real one lacks, so this one's may not be real."]}, "run_times": {"this_property": ["r²SCAN single point with band energies, 7 runs (16 atoms, 200 k-points, spin-polarised): from 34 s (bands at 22 k-points) to 2.6 min (bands at 320 k-points) on 16 vCPUs (AMD EPYC), summing to 11 min.", "BoltzTraP2, band interpolation and Boltzmann transport, 4 runs (16 atoms, 23 bands): from 5 s (50 irreducible k-points) to 7 s (301 irreducible k-points) on 4 vCPUs (AMD EPYC), summing to 23 s.", "Together these used 2.9 vCPU-hours."]}}